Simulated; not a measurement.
{"formula": "Au5Zn4", "space_group": "Immm", "property": "optical response and colour of a metal", "method": {"name": "r²SCAN", "program": "dft", "known_error": "In our tests on 21 metals, its reflectance near 633 nm missed the measured one by 4 percentage points in the median, but by 19 to 28 in copper, TiN and AuAl₂, and in an earlier test by 38 in VN."}, "notes": ["The spectrum is that of independent particles, without local fields or spin–orbit coupling. The free electrons' damping isn't calculated, but taken as 0.1 eV. The transitions between bands are smeared by 0.1 eV, and their lifetimes, which would smooth peaks and dips, are left out.", "A reflectance is a flat surface's at normal incidence, and the colour is that of its mirror reflection in daylight. They and ε are means over polarisations. The film is free-standing and has that mean ε, and the sunlight is AM1.5G. The sphere is far smaller than the wavelength, and a value for a range is a mean over photon energy.", "r²SCAN puts the filled d bands of Au too high, so any transitions from them begin too low, in a true metal by some tenths of an eV.", "The lowest plasmon is taken as the first energy at which ε₁ rises through zero with an ε₂ under 2, or under 5 if that zero is sharp."], "structure": {"cell": {"a": 3.487, "b": 8.651, "c": 9.538}, "sites": [["Au", "2a", 0, 0, 0], ["Au", "4g", 0, 0.3337, 0], ["Au", "4i", 0, 0, 0.3035], ["Zn", "8l", 0, 0.3239, 0.3395]], "relaxed_in": "r²SCAN", "starting_structure": "a calculated one from the Alexandria database"}, "values": {"unscreened_plasma_energy_of_free_electrons_eV": 7.96, "least_unscreened_plasma_energy_over_polarisations_eV": 7.51, "polarisation_of_plasmon_and_onset": "none, as they are those of the mean ε", "lowest_plasmon_eV": null, "interband_onset_eV": null, "reflectance_percent": {"450 nm": 61, "550 nm": 75, "633 nm": 82, "650 nm": 83}, "permittivity_at_633_nm": {"ε1": -18, "ε2": 9.7}, "interband_ε2": {"0.5 eV": 76, "0.75 eV": 62, "1 eV": 32, "1.25 eV": 18, "1.5 eV": 14, "2 eV": 8.6, "3 eV": 7.6, "5 eV": 4.5}, "plasmonic_quality_−ε1/ε2_at_633_nm": 1.9, "colour_CIELAB": {"L*": 89, "a*": 2, "b*": 11, "C*": 12}, "sunlight_absorbed_by_an_opaque_piece_percent": 19, "daylight_through_a_10_nm_film_percent": 35, "width_of_hyperbolic_range_eV": 0.0, "absorption_of_a_small_sphere_in_water_um2_per_um3": {"400 to 700 nm": 21, "700 to 1350 nm": 1.7}, "mean_interband_ε2_from_800_to_2500_nm": 38}, "ground_state": {"method": "r²SCAN", "program": "dft", "energy_above_hull_meV_per_atom": 40, "magnetic_order": "none"}, "notes_on_the_results": {"notes": ["The free electrons' plasma energy is 7.96 eV (8.1 along a, 8.3 along b and 7.5 along c). The mean ε₁ first rises through zero at 7.99 eV, but with an ε₂ of 3.3 that is too damped to count as a plasmon. With such a loss a zero counts only if its width is under a fifth of its energy, and this one's width is more than that energy. The mean ε has no plasmon up to 22 eV.", "The mean ε₂ of the transitions between bands is already over 1 at 0.3 eV, the lowest energy that is looked at, so no onset is given.", "At 633 nm, depending on the polarisation, it reflects 80% along a, 86% along b and 82% along c, a contrast of 7 points by the unrounded values.", "The absorption of a small sphere of it in water has no strong, clear peak between 0.5 and 5 eV, but rises to 98 μm² per μm³ by 5 eV. The sphere's plasmon needs ε₁ near −3.5 and a small ε₂.", "From 7.87 eV to 8 eV, the highest that is looked at, ε₁ is negative for one polarisation and positive for another. But to count as hyperbolic it has to be larger in size than ε₂ in both, and no such range is 0.05 eV wide. Within that stretch it comes nearest at 7.99 eV, where ε is 0.05 + 3.1i along a, −0.07 + 3.6i along b and 0.01 + 3.1i along c.", "The remaining notes are on the crystal's structure and ground state.", "Another structure of this formula, one from Alexandria in space group P6_3/mcm, lies 15 meV per atom below the crystal."]}, "run_times": {"this_property": ["r²SCAN single point with independent-particle optics (9 atoms, 432 k-points, 216-point k-mesh for the optics, 118 bands, k·p interpolation between the k-points): 3.4 min on 4 vCPUs (Intel Xeon)."]}}